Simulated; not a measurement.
{"material": "amorphous Sr₀.₆Hf₀.₄O₁.₄ on SiGe", "family": "amorphous insulators on silicon, germanium and other cubic channels", "design": {"channel": "SiGe", "host": "Sr", "guest": "Hf", "share": 0.4, "nitrogen": 0}, "what": "one periodic stack of amorphous Sr₀.₆Hf₀.₄O₁.₄ and SiGe(001), with two interfaces", "formula": "Hf20Sr30Ge44O86Si44", "method": "A stack is periodic, with two abrupt interfaces on SiGe(001), and has no native oxide, interlayer, hydrogen or fixed charge. The insulator has just enough extra anions to take the electrons of the faces' cut bonds. The channel is an unstrained, ordered cell of eight atoms, and not a random alloy. The insulator was melted and quenched between the faces by the learned potential PET-MAD, with every mass set to 25 u, under restraints that keep the channel whole, its back bonds free of anions, the anions apart and the film unpolarised. Then r²SCAN relaxed it for up to about eight steps at one k-point, with the channel's inner planes held, and lined up the two sides by the potentials at their atoms. The insulator's edges are medians over 6 cells of the glass alone, which PET-MAD quenched and r²SCAN relaxed. They are from PBE0 with 1/ε∞ of exact exchange, in one snapshot of PET-MAD's zero-point and 300 K vibrations. The channel's edges are HSE06's at r²SCAN's lattice, with the valence edge raised as spin–orbit coupling raises r²SCAN's. The code is our DFT code, but for the channel's lattice and spin–orbit shift and the glass's ε∞, which are VASP's.", "check_against_measurements": {"summary": "This method failed its check, against internal photoemission from one group on 12 channels and photoemission from seven groups on silicon. Between channels, a change in the insulator's conduction edge over the channel's valence edge was 0.68 eV off (root mean square), where 0.5 was allowed and predicting no change gives 0.70. A change of insulator was 0.69 eV off for electrons, against 0.64, and 0.87 for holes, against 0.92. Without silica, both were about twice as far off as predicting no change. Against internal photoemission, the conduction edges of insulators other than silica lay 0.5 eV too low on silicon, on average, and 0.5 eV too high on germanium. Barriers for holes were 0.7 eV too high on average, and Al₂O₃'s and HfO₂'s on silicon 0.9 to 2.3 eV too high. Nine of the alloy channels weren't compared, SiGe among them. The channel's gap, which the barrier for electrons subtracts, is unchecked, as are the density, the permittivity and the bonds.", "properties": {}}, "caveats": ["The potential feels no long-range field, and it sets where the ions near the interface end up, and so the interface's dipole. Melting eight pairs again in r²SCAN moved their mean barriers by up to 0.7 eV, and the standard errors leave that out.", "A stack has a gap if r²SCAN gives it over 0.3 eV at its one k-point. The others are averaged in, and the mean is unsound if they are the majority.", "By our own rule, a cell is partly crystallised if its cations' strongest Bragg peak is over half a perfect crystal's. Glassy ones have 0.15 to 0.4 of it, and some lie between.", "The hybrid's gaps of these glasses can miss those of real films by about 2 eV either way. Silica's is 9.9 eV against a measured 8.9 (Afanas'ev and Stesmans, 2000)."], "this_stack": {"electron_barrier_ev": 1.198, "hole_barrier_ev": 3.491, "r2scan_gap_at_one_k_point_ev": 0.655}, "mean_of_all_stacks": {"electron_barrier_ev": 1.91, "hole_barrier_ev": 2.78, "percent_with_a_gap": 100.0}, "partly_crystallised": false, "strongest_bragg_peak_of_the_cations": 0.293, "mean_atom_of_the_channel_faces": {"bonds_to_insulator_anions": 2.125, "bonds_to_insulator_cations": 0.0, "bonds_along_the_face": 0.0, "share_with_under_four_bonds": 0.0}, "largest_force_left_ev_angstrom": 0.216, "quench_ps": 14.4, "structure_from_learned_potential": {"lattice_angstrom": [[11.106, 0.0, 0.0], [0.0, 11.106, 0.0], [0.0, 0.0, 33.979]], "sites_fractional": [["Si", 0.9788, 0.9772, 0.4103], ["Ge", 0.2567, 0.2637, 0.4053], ["Si", 0.0131, 0.5083, 0.4036], ["Ge", 0.2248, 0.7221, 0.4107], ["Si", 0.5584, 0.9983, 0.43], ["Ge", 0.7229, 0.226, 0.407], ["Si", 0.4702, 0.4706, 0.4161], ["Ge", 0.77, 0.761, 0.4072], ["Si", 0.1208, 0.3748, 0.3636], ["Ge", 0.3922, 0.113, 0.3718], ["Si", 0.1211, 0.8753, 0.3701], ["Ge", 0.383, 0.6207, 0.3712], ["Si", 0.6093, 0.3761, 0.3704], ["Ge", 0.8755, 0.1162, 0.3677], ["Si", 0.62, 0.8838, 0.3721], ["Ge", 0.8793, 0.6229, 0.3654], ["Si", 0.9989, 0.2458, 0.3267], ["Ge", 0.2493, 0.004, 0.3293], ["Si", 0.0045, 0.7514, 0.3268], ["Ge", 0.2505, 0.5033, 0.3266], ["Si", 0.4983, 0.2472, 0.3276], ["Ge", 0.7432, 0.9974, 0.327], ["Si", 0.5032, 0.7524, 0.3299], ["Ge", 0.7414, 0.4975, 0.3283], ["Si", 0.1223, 0.125, 0.286], ["Ge", 0.3778, 0.375, 0.286], ["Si", 0.1223, 0.625, 0.286], ["Ge", 0.3778, 0.875, 0.286], ["Si", 0.6223, 0.125, 0.286], ["Ge", 0.8778, 0.375, 0.286], ["Si", 0.6223, 0.625, 0.286], ["Ge", 0.8778, 0.875, 0.286], ["Si", 0.0027, 0.0, 0.2451], ["Ge", 0.2472, 0.25, 0.2451], ["Si", 0.0027, 0.5, 0.2451], ["Ge", 0.2472, 0.75, 0.2451], ["Si", 0.5027, 0.0, 0.2451], ["Ge", 0.7472, 0.25, 0.2451], ["Si", 0.5027, 0.5, 0.2451], ["Ge", 0.7472, 0.75, 0.2451], ["Si", 0.1223, 0.375, 0.2043], ["Ge", 0.3778, 0.125, 0.2043], ["Si", 0.1223, 0.875, 0.2043], ["Ge", 0.3778, 0.625, 0.2043], ["Si", 0.6223, 0.375, 0.2043], ["Ge", 0.8778, 0.125, 0.2043], ["Si", 0.6223, 0.875, 0.2043], ["Ge", 0.8778, 0.625, 0.2043], ["Si", 0.0027, 0.25, 0.1634], ["Ge", 0.2472, 0.0, 0.1634], ["Si", 0.0027, 0.75, 0.1634], ["Ge", 0.2472, 0.5, 0.1634], ["Si", 0.5027, 0.25, 0.1634], ["Ge", 0.7472, 0.0, 0.1634], ["Si", 0.5027, 0.75, 0.1634], ["Ge", 0.7472, 0.5, 0.1634], ["Si", 0.1223, 0.125, 0.1226], ["Ge", 0.3778, 0.375, 0.1226], ["Si", 0.1223, 0.625, 0.1226], ["Ge", 0.3778, 0.875, 0.1226], ["Si", 0.6223, 0.125, 0.1226], ["Ge", 0.8778, 0.375, 0.1226], ["Si", 0.6223, 0.625, 0.1226], ["Ge", 0.8778, 0.875, 0.1226], ["Si", 0.0083, 0.9995, 0.0825], ["Ge", 0.2416, 0.2504, 0.0805], ["Si", 0.003, 0.4989, 0.0799], ["Ge", 0.2522, 0.7406, 0.0816], ["Si", 0.5061, 0.0005, 0.0817], ["Ge", 0.7496, 0.2464, 0.0814], ["Si", 0.5003, 0.5055, 0.0818], ["Ge", 0.7437, 0.7462, 0.0797], ["Si", 0.1132, 0.3684, 0.0364], ["Ge", 0.383, 0.1279, 0.0426], ["Si", 0.1219, 0.8667, 0.043], ["Ge", 0.3986, 0.6438, 0.0379], ["Si", 0.6255, 0.3796, 0.0431], ["Ge", 0.8955, 0.1317, 0.042], ["Si", 0.6204, 0.8775, 0.0382], ["Ge", 0.876, 0.6215, 0.0388], ["Si", 0.9755, 0.2587, 0.9905], ["Ge", 0.2684, 0.9779, 0.0057], ["Si", 0.979, 0.7711, 0.001], ["Ge", 0.2621, 0.4963, 0.0053], ["Si", 0.4792, 0.2848, 0.0055], ["Ge", 0.7768, 0.9941, 0.0051], ["Si", 0.5106, 0.8313, 0.9798], ["Ge", 0.7649, 0.4728, 0.997], ["O", 0.4242, 0.9576, 0.4416], ["O", 0.8672, 0.9394, 0.8026], ["Sr", 0.5788, 0.8304, 0.6966], ["Sr", 0.116, 0.3929, 0.5742], ["O", 0.8751, 0.6971, 0.7174], ["O", 0.8754, 0.752, 0.6371], ["Sr", 0.5729, 0.0963, 0.7613], ["O", 0.8977, 0.4662, 0.5967], ["Sr", 0.5141, 0.8442, 0.5746], ["O", 0.0264, 0.7034, 0.9622], ["O", 0.2691, 0.0923, 0.6785], ["Sr", 0.0739, 0.1784, 0.6596], ["O", 0.0747, 0.623, 0.8724], ["O", 0.6003, 0.6101, 0.6887], ["O", 0.0225, 0.3126, 0.5144], ["O", 0.6083, 0.3125, 0.7977], ["O", 0.9178, 0.1818, 0.801], ["O", 0.2704, 0.7366, 0.4608], ["O", 0.8778, 0.8716, 0.9848], ["Sr", 0.4818, 0.5091, 0.5453], ["Hf", 0.4956, 0.5133, 0.657], ["O", 0.0133, 0.1913, 0.9499], ["Hf", 0.7579, 0.3654, 0.5856], ["O", 0.3311, 0.2128, 0.7614], ["Hf", 0.1643, 0.5125, 0.6901], ["O", 0.3301, 0.3769, 0.5596], ["O", 0.7614, 0.7238, 0.8682], ["Sr", 0.9031, 0.2002, 0.8766], ["O", 0.4948, 0.1108, 0.6981], ["O", 0.1267, 0.598, 0.5284], ["O", 0.8739, 0.3598, 0.9811], ["O", 0.4247, 0.0801, 0.906], ["Sr", 0.7564, 0.4836, 0.47], ["Sr", 0.1172, 0.2907, 0.7644], ["O", 0.4347, 0.8806, 0.7461], ["O", 0.156, 0.1203, 0.882], ["O", 0.3628, 0.8512, 0.6592], ["O", 0.1448, 0.5441, 0.7506], ["O", 0.5709, 0.9222, 0.946], ["O", 0.1185, 0.5999, 0.4208], ["O", 0.7633, 0.198, 0.7417], ["O", 0.6409, 0.9518, 0.4665], ["O", 0.4864, 0.3713, 0.6969], ["O", 0.023, 0.1469, 0.7262], ["Sr", 0.5038, 0.75, 0.4631], ["Hf", 0.4215, 0.0277, 0.6454], ["O", 0.0168, 0.0462, 0.4505], ["O", 0.5892, 0.9615, 0.6377], ["Hf", 0.6023, 0.3311, 0.8556], ["O", 0.4395, 0.6259, 0.6125], ["O", 0.3738, 0.3776, 0.9886], ["Hf", 0.079, 0.0193, 0.9211], ["O", 0.9856, 0.4803, 0.6968], ["Sr", 0.3476, 0.1406, 0.8397], ["Sr", 0.2934, 0.2358, 0.9317], ["Sr", 0.0352, 0.8501, 0.8407], ["O", 0.6678, 0.1679, 0.8822], ["Hf", 0.2335, 0.7396, 0.5216], ["Sr", 0.2446, 0.6123, 0.8221], ["O", 0.7793, 0.4731, 0.7521], ["Sr", 0.808, 0.5604, 0.664], ["O", 0.2582, 0.8388, 0.8148], ["Hf", 0.9785, 0.8244, 0.6785], ["O", 0.6399, 0.4332, 0.6253], ["O", 0.7402, 0.9442, 0.7349], ["O", 0.8559, 0.103, 0.5149], ["O", 0.156, 0.552, 0.631], ["Hf", 0.8909, 0.0676, 0.7538], ["Sr", 0.6353, 0.1593, 0.5049], ["Sr", 0.2351, 0.9125, 0.72], ["Sr", 0.1473, 0.9752, 0.5854], ["O", 0.1374, 0.7429, 0.6786], ["O", 0.1777, 0.2351, 0.45], ["Hf", 0.956, 0.5531, 0.7518], ["O", 0.9813, 0.905, 0.7334], ["O", 0.2261, 0.5288, 0.9549], ["Sr", 0.7135, 0.947, 0.8531], ["Hf", 0.2826, 0.7007, 0.6357], ["O", 0.9654, 0.4231, 0.7937], ["Hf", 0.8026, 0.3234, 0.786], ["O", 0.4539, 0.6497, 0.8024], ["O", 0.3391, 0.579, 0.6824], ["O", 0.352, 0.3886, 0.4271], ["O", 0.776, 0.2054, 0.6085], ["O", 0.8844, 0.8711, 0.4239], ["Sr", 0.0037, 0.6561, 0.5872], ["Hf", 0.4299, 0.8416, 0.8016], ["Sr", 0.4625, 0.5246, 0.928], ["O", 0.531, 0.5192, 0.4564], ["Sr", 0.646, 0.2254, 0.666], ["O", 0.7876, 0.2631, 0.4549], ["O", 0.9282, 0.9875, 0.8906], ["Hf", 0.8273, 0.8051, 0.7641], ["O", 0.3667, 0.8687, 0.9811], ["O", 0.4508, 0.2075, 0.626], ["O", 0.7389, 0.0778, 0.963], ["O", 0.208, 0.3395, 0.6939], ["O", 0.1793, 0.1912, 0.5914], ["O", 0.9576, 0.4455, 0.4421], ["Sr", 0.8235, 0.8889, 0.4963], ["Hf", 0.3589, 0.2345, 0.705], ["Sr", 0.7469, 0.7306, 0.9392], ["O", 0.4314, 0.3177, 0.8739], ["O", 0.7082, 0.5231, 0.9524], ["O", 0.4964, 0.0033, 0.818], ["O", 0.5975, 0.5096, 0.8667], ["O", 0.5933, 0.1443, 0.4281], ["O", 0.7333, 0.7015, 0.4542], ["Hf", 0.6114, 0.6681, 0.839], ["O", 0.0015, 0.9707, 0.6448], ["Hf", 0.1598, 0.668, 0.9197], ["O", 0.1511, 0.8545, 0.9092], ["Sr", 0.3769, 0.8701, 0.9033], ["Sr", 0.2682, 0.0513, 0.4788], ["Hf", 0.5854, 0.1032, 0.9307], ["Sr", 0.5614, 0.5091, 0.7532], ["Sr", 0.791, 0.9737, 0.607], ["O", 0.9459, 0.6879, 0.7941], ["O", 0.715, 0.8636, 0.5553], ["O", 0.525, 0.2389, 0.9625], ["O", 0.3593, 0.0093, 0.5912], ["Sr", 0.8891, 0.5518, 0.8506], ["O", 0.1639, 0.9016, 0.52], ["O", 0.2077, 0.0518, 0.9645], ["O", 0.3171, 0.6574, 0.8925], ["Sr", 0.1621, 0.4435, 0.4768], ["O", 0.7885, 0.3578, 0.8461], ["O", 0.6779, 0.7268, 0.7864], ["O", 0.4128, 0.7137, 0.5271], ["Hf", 0.3545, 0.2046, 0.575], ["O", 0.2099, 0.7624, 0.5861], ["O", 0.5288, 0.7059, 0.9576], ["O", 0.53, 0.8092, 0.8574], ["O", 0.6781, 0.3865, 0.534], ["Hf", 0.9478, 0.1996, 0.4792], ["O", 0.4222, 0.1474, 0.5246]]}, "structure_after_r2scan": {"lattice_angstrom": [[11.106, 0.0, 0.0], [0.0, 11.106, 0.0], [0.0, 0.0, 33.979]], "sites_fractional": [["Si", 0.9829, 0.9776, 0.4085], ["Ge", 0.2627, 0.2608, 0.4031], ["Si", 0.0183, 0.5032, 0.4029], ["Ge", 0.2284, 0.7189, 0.4103], ["Si", 0.5658, 0.9943, 0.4292], ["Ge", 0.7269, 0.2259, 0.4051], ["Si", 0.4762, 0.4677, 0.4131], ["Ge", 0.7771, 0.7586, 0.4065], ["Si", 0.1255, 0.3719, 0.3629], ["Ge", 0.3958, 0.1056, 0.3712], ["Si", 0.1253, 0.8732, 0.3697], ["Ge", 0.3845, 0.6204, 0.3704], ["Si", 0.6118, 0.3704, 0.3683], ["Ge", 0.8785, 0.117, 0.3669], ["Si", 0.6265, 0.8787, 0.3723], ["Ge", 0.8825, 0.6187, 0.3652], ["Si", 0.0001, 0.247, 0.3258], ["Ge", 0.2496, 0.004, 0.3283], ["Si", 0.0052, 0.7508, 0.3267], ["Ge", 0.2514, 0.5032, 0.3259], ["Si", 0.4943, 0.2437, 0.3267], ["Ge", 0.7444, 0.9965, 0.3266], ["Si", 0.5047, 0.7528, 0.3294], ["Ge", 0.7419, 0.4965, 0.3275], ["Si", 0.1223, 0.125, 0.286], ["Ge", 0.3778, 0.375, 0.286], ["Si", 0.1223, 0.625, 0.286], ["Ge", 0.3778, 0.875, 0.286], ["Si", 0.6223, 0.125, 0.286], ["Ge", 0.8778, 0.375, 0.286], ["Si", 0.6223, 0.625, 0.286], ["Ge", 0.8778, 0.875, 0.286], ["Si", 0.0027, 0.0, 0.2451], ["Ge", 0.2472, 0.25, 0.2451], ["Si", 0.0027, 0.5, 0.2451], ["Ge", 0.2472, 0.75, 0.2451], ["Si", 0.5027, 0.0, 0.2451], ["Ge", 0.7472, 0.25, 0.2451], ["Si", 0.5027, 0.5, 0.2451], ["Ge", 0.7472, 0.75, 0.2451], ["Si", 0.1223, 0.375, 0.2043], ["Ge", 0.3778, 0.125, 0.2043], ["Si", 0.1223, 0.875, 0.2043], ["Ge", 0.3778, 0.625, 0.2043], ["Si", 0.6223, 0.375, 0.2043], ["Ge", 0.8778, 0.125, 0.2043], ["Si", 0.6223, 0.875, 0.2043], ["Ge", 0.8778, 0.625, 0.2043], ["Si", 0.0027, 0.25, 0.1634], ["Ge", 0.2472, 0.0, 0.1634], ["Si", 0.0027, 0.75, 0.1634], ["Ge", 0.2472, 0.5, 0.1634], ["Si", 0.5027, 0.25, 0.1634], ["Ge", 0.7472, 0.0, 0.1634], ["Si", 0.5027, 0.75, 0.1634], ["Ge", 0.7472, 0.5, 0.1634], ["Si", 0.1223, 0.125, 0.1226], ["Ge", 0.3778, 0.375, 0.1226], ["Si", 0.1223, 0.625, 0.1226], ["Ge", 0.3778, 0.875, 0.1226], ["Si", 0.6223, 0.125, 0.1226], ["Ge", 0.8778, 0.375, 0.1226], ["Si", 0.6223, 0.625, 0.1226], ["Ge", 0.8778, 0.875, 0.1226], ["Si", 0.0077, 0.999, 0.0825], ["Ge", 0.2437, 0.25, 0.0809], ["Si", 0.0025, 0.5006, 0.0803], ["Ge", 0.2533, 0.7415, 0.0811], ["Si", 0.5069, 0.0011, 0.0818], ["Ge", 0.7512, 0.2447, 0.0821], ["Si", 0.5001, 0.5062, 0.0822], ["Ge", 0.7445, 0.7469, 0.0792], ["Si", 0.1215, 0.3771, 0.0378], ["Ge", 0.3833, 0.1267, 0.042], ["Si", 0.1241, 0.87, 0.0421], ["Ge", 0.405, 0.6477, 0.0373], ["Si", 0.6283, 0.3795, 0.0446], ["Ge", 0.8951, 0.1308, 0.0416], ["Si", 0.6232, 0.8803, 0.0374], ["Ge", 0.8787, 0.6226, 0.0374], ["Si", 0.9906, 0.2633, 0.9961], ["Ge", 0.2738, 0.9742, 0.004], ["Si", 0.9839, 0.7739, 0.9998], ["Ge", 0.2686, 0.5035, 0.0047], ["Si", 0.4804, 0.288, 0.0074], ["Ge", 0.7793, 0.9965, 0.0014], ["Si", 0.5102, 0.8286, 0.9809], ["Ge", 0.7681, 0.4653, 0.9966], ["O", 0.433, 0.9523, 0.4428], ["O", 0.88, 0.9382, 0.802], ["Sr", 0.596, 0.8271, 0.6958], ["Sr", 0.1306, 0.3899, 0.5726], ["O", 0.8928, 0.6927, 0.717], ["O", 0.8917, 0.7494, 0.6371], ["Sr", 0.5808, 0.0878, 0.7625], ["O", 0.9114, 0.4681, 0.5952], ["Sr", 0.5354, 0.8427, 0.5738], ["O", 0.0339, 0.7108, 0.9602], ["O", 0.2863, 0.0894, 0.6776], ["Sr", 0.0904, 0.1749, 0.6566], ["O", 0.0878, 0.6273, 0.8718], ["O", 0.6194, 0.6072, 0.6892], ["O", 0.0369, 0.3128, 0.5126], ["O", 0.6236, 0.3151, 0.8003], ["O", 0.9444, 0.1804, 0.7954], ["O", 0.2792, 0.727, 0.4602], ["O", 0.878, 0.8694, 0.9838], ["Sr", 0.4963, 0.5083, 0.5473], ["Hf", 0.5143, 0.5109, 0.6579], ["O", 0.0391, 0.1973, 0.956], ["Hf", 0.7743, 0.363, 0.5859], ["O", 0.3412, 0.2194, 0.7597], ["Hf", 0.1798, 0.5087, 0.689], ["O", 0.3456, 0.3744, 0.5601], ["O", 0.7796, 0.7383, 0.869], ["Sr", 0.8661, 0.2283, 0.9106], ["O", 0.5115, 0.1103, 0.6982], ["O", 0.1446, 0.5937, 0.5282], ["O", 0.8814, 0.3522, 0.9799], ["O", 0.4274, 0.0965, 0.9035], ["Sr", 0.7633, 0.4847, 0.4694], ["Sr", 0.1241, 0.2838, 0.7613], ["O", 0.4566, 0.8792, 0.7468], ["O", 0.1779, 0.1372, 0.882], ["O", 0.3808, 0.8491, 0.6589], ["O", 0.1605, 0.5387, 0.7494], ["O", 0.5555, 0.9377, 0.9503], ["O", 0.1209, 0.5979, 0.4204], ["O", 0.7697, 0.1934, 0.7438], ["O", 0.6507, 0.952, 0.4659], ["O", 0.504, 0.3696, 0.697], ["O", 0.0273, 0.1445, 0.7208], ["Sr", 0.5145, 0.7458, 0.4612], ["Hf", 0.4409, 0.0269, 0.6452], ["O", 0.0217, 0.047, 0.4485], ["O", 0.6077, 0.9587, 0.6373], ["Hf", 0.619, 0.3439, 0.8571], ["O", 0.4597, 0.6236, 0.6127], ["O", 0.3793, 0.3828, 0.9892], ["Hf", 0.0966, 0.0336, 0.9181], ["O", 0.0014, 0.4754, 0.6961], ["Sr", 0.3546, 0.1738, 0.839], ["Sr", 0.297, 0.2472, 0.9336], ["Sr", 0.0527, 0.8518, 0.838], ["O", 0.6661, 0.1785, 0.8847], ["Hf", 0.25, 0.7359, 0.5212], ["Sr", 0.2536, 0.6094, 0.8195], ["O", 0.8001, 0.4617, 0.7526], ["Sr", 0.8254, 0.5583, 0.6633], ["O", 0.2551, 0.8293, 0.8068], ["Hf", 0.9958, 0.8211, 0.6784], ["O", 0.6585, 0.4314, 0.6259], ["O", 0.7541, 0.9362, 0.7343], ["O", 0.8649, 0.1134, 0.5103], ["O", 0.1719, 0.5514, 0.63], ["Hf", 0.9017, 0.066, 0.7518], ["Sr", 0.6451, 0.1631, 0.5019], ["Sr", 0.253, 0.9082, 0.72], ["Sr", 0.1687, 0.9694, 0.5853], ["O", 0.155, 0.7412, 0.6778], ["O", 0.1822, 0.2329, 0.4479], ["Hf", 0.9719, 0.5479, 0.7516], ["O", 0.9967, 0.9015, 0.733], ["O", 0.2366, 0.5364, 0.9535], ["Sr", 0.7534, 0.9622, 0.8592], ["Hf", 0.3019, 0.6973, 0.6355], ["O", 0.9835, 0.4219, 0.7949], ["Hf", 0.8237, 0.3164, 0.7893], ["O", 0.469, 0.6586, 0.8045], ["O", 0.3554, 0.5758, 0.6818], ["O", 0.3587, 0.3852, 0.425], ["O", 0.8009, 0.207, 0.611], ["O", 0.8893, 0.8712, 0.4222], ["Sr", 0.0211, 0.6567, 0.5868], ["Hf", 0.4302, 0.848, 0.8021], ["Sr", 0.4689, 0.5315, 0.9265], ["O", 0.5405, 0.5159, 0.453], ["Sr", 0.6675, 0.2264, 0.6691], ["O", 0.791, 0.2683, 0.4523], ["O", 0.9383, 0.0204, 0.8918], ["Hf", 0.8459, 0.801, 0.7637], ["O", 0.3618, 0.8533, 0.9802], ["O", 0.4678, 0.2065, 0.6256], ["O", 0.7523, 0.0755, 0.9562], ["O", 0.2237, 0.336, 0.6904], ["O", 0.1954, 0.186, 0.5889], ["O", 0.9667, 0.4362, 0.4416], ["Sr", 0.837, 0.8964, 0.4947], ["Hf", 0.3744, 0.2343, 0.7039], ["Sr", 0.762, 0.7145, 0.9401], ["O", 0.4481, 0.3445, 0.8765], ["O", 0.716, 0.5052, 0.9499], ["O", 0.4661, 0.017, 0.8162], ["O", 0.6247, 0.5246, 0.8653], ["O", 0.6001, 0.1408, 0.4262], ["O", 0.7428, 0.7, 0.4539], ["Hf", 0.6279, 0.6844, 0.8385], ["O", 0.0212, 0.9647, 0.6436], ["Hf", 0.172, 0.6787, 0.9183], ["O", 0.1588, 0.8649, 0.9049], ["Sr", 0.388, 0.8845, 0.902], ["Sr", 0.2767, 0.0515, 0.4779], ["Hf", 0.5794, 0.1084, 0.9316], ["Sr", 0.5868, 0.5122, 0.7552], ["Sr", 0.8099, 0.9722, 0.6082], ["O", 0.9674, 0.6856, 0.7932], ["O", 0.7386, 0.8628, 0.5554], ["O", 0.532, 0.2421, 0.965], ["O", 0.3807, 0.0067, 0.5906], ["Sr", 0.9009, 0.5548, 0.8497], ["O", 0.1767, 0.8963, 0.5194], ["O", 0.2265, 0.0495, 0.9612], ["O", 0.3292, 0.6714, 0.8913], ["Sr", 0.1766, 0.443, 0.475], ["O", 0.8081, 0.3529, 0.8499], ["O", 0.7055, 0.7042, 0.7857], ["O", 0.4296, 0.712, 0.5261], ["Hf", 0.3705, 0.2017, 0.5745], ["O", 0.2321, 0.7583, 0.5852], ["O", 0.5461, 0.7132, 0.9547], ["O", 0.5493, 0.8338, 0.8537], ["O", 0.6898, 0.3846, 0.5349], ["Hf", 0.9594, 0.2092, 0.4749], ["O", 0.4326, 0.1467, 0.5232]]}, "definitions": "The barrier for holes is the channel's valence edge less the insulator's, and that for electrons is the insulator's conduction edge less the channel's. By our own rule, the glass's valence edge passes over one filled level for every 20 anions, which in oxides usually puts it 0.2 to 0.7 eV under the highest, and with nitrogen can put it further. Its conduction edge passes over up to as many empty levels that are spread over fewer than ten atoms.", "run_times": ["r²SCAN and HSE06 on the channel's crystal in our DFT code (8 atoms): 40 s on 16 vCPUs (AMD EPYC).", "melt, quench and vibrations of the glass with PET-MAD, 6 runs (101 atoms): 1,459 to 1,551 s each on 4 vCPUs (AMD EPYC).", "r²SCAN relaxation of the glass in our DFT code, 6 runs (101 atoms): 190 to 636 s each on 16 vCPUs (AMD EPYC, Intel Xeon).", "levels of the glass in our DFT code, once with HSE06 and twice with dielectric-dependent PBE0, 6 runs (101 atoms): 449 to 887 s each on 16 vCPUs (AMD EPYC, Intel Xeon).", "melt and quench of the insulator on the channel with PET-MAD, 10 runs (224 atoms): 531 to 1,020 s each on 16 vCPUs (AMD EPYC, Intel Xeon).", "r²SCAN relaxation of the stack in our DFT code, 10 runs (224 atoms): 263 to 1,300 s each on 16 vCPUs (AMD EPYC, Intel Xeon)."]}